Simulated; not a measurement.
{"material": "amorphous Cu₅₈Si₂₈P₁₄", "family": "amorphous metals", "design": {"base": "Cu", "second": "P", "second_percent": 14, "third": "Si", "third_percent": 28, "fourth": null, "fourth_percent": 0}, "nominal_atomic_percent": {"Cu": 58.0, "P": 14.0, "Si": 28.0}, "method": "One cell of this glass, which learned potentials quenched from the melt and DFT then relaxed. One cell's values scatter about the glass's. So fast a quench leaves more disorder than a real glass has, and the composition may really crystallise or unmix. VASP then calculated the cells in r²SCAN at one k-point, without spin. A cell counts as relaxed if no force is over 0.15 eV/Å. For the moduli, our DFT code relaxed the atoms of this cell further, to a tolerance of 0.01 eV/Å, in r²SCAN at one k-point, at VASP's volume and with spin treated as in VASP. No atom moved by more than 0.05 Å. Our DFT code then relaxed the atoms again under each of six strains, at ±1%. A cell gives no moduli if an atom then moves by over 0.15 Å. One k-point is coarse for a metal, so a finer mesh could move the moduli either way. The moduli are Voigt's averages, an upper bound. Neighbours are counted within the mean of their solid-angle shells (but within 0.4 Å of the sum of their covalent radii for a pair of B or P with B, Si, P or Ge), and their means are over the atoms. The mean bond length is over all those pairs. The check against measurements used each kind of bond's median instead, and not this mean. The formation energy is from the elements' crystals and molecules, whose runs had their own cutoff and k-meshes, with no correction.", "check_against_measurements": {"summary": "Against measurements on amorphous metals, this method's mean error, and its root-mean-square error in a change, were: density 3% high and 9% (31 cases); Young's modulus 9% low and 17% (58 cases, and 2 with no value). Over amorphous materials of all sorts, they were 1% high and 2% for 50 bond lengths, and 1% high and 13% for 53 coordination numbers. No formation energy or thermal conductivity was compared. Magnetisations were compared almost only for alloys rich in Fe, Co and Ni. The spins start parallel, so a dilute alloy can keep a moment here and really be no ferromagnet, as Co₄₅Y₅₅ did, with 0.12 T. Moduli for which DFT relaxed the atoms under strain, as here, weren't compared with measurements. In those that were, a learned potential proposed how the atoms shift, which relaxes them less fully, and so gives stiffer values. So this record's method is probably further below measured moduli, on average, than that comparison shows.", "properties": {"density": {"bar": "missed, with an error in a change of 9%, against a bar of 5.5% and 80% for predicting no change", "least_change_taken_as_resolved": "10%"}, "Young's modulus": {"bar": "unchecked", "least_change_taken_as_resolved": "22%"}}}, "atoms_in_the_cell": {"Cu": 58, "P": 14, "Si": 28}, "density_g_per_cm3": 5.899, "youngs_modulus_gpa": 77.675, "mean_coordination": 9.56, "mean_bond_length_angstrom": 2.583, "formation_energy_ev_per_atom": 0.08, "bulk_modulus_gpa": 106.556, "shear_modulus_gpa": 28.174, "failures": [], "structure_from_the_learned_potential": {"cubic_cell_side_angstrom": 11.164, "positions_angstrom": {"Cu": [[1.297, 6.46, 2.254], [3.589, 6.579, 3.557], [5.079, 8.688, 7.771], [4.242, 1.066, 0.823], [10.662, 7.503, 4.82], [8.209, 7.035, 2.643], [6.516, 1.653, 11.088], [9.55, 0.123, 3.376], [4.358, 1.475, 7.957], [8.244, 9.549, 10.825], [6.073, 10.458, 9.867], [10.02, 0.319, 10.615], [4.187, 6.356, 8.873], [4.524, 8.487, 10.527], [1.235, 7.071, 6.592], [7.049, 3.605, 7.867], [2.378, 5.095, 7.747], [9.173, 5.342, 0.986], [10.429, 0.084, 5.697], [9.041, 7.607, 9.389], [5.937, 0.31, 4.119], [1.206, 3.773, 5.775], [7.998, 3.093, 1.382], [6.507, 9.558, 5.7], [4.695, 3.86, 6.832], [6.518, 8.128, 1.037], [8.647, 8.904, 4.499], [0.05, 2.119, 0.638], [8.716, 1.482, 7.226], [8.561, 9.466, 2.073], [3.457, 0.411, 3.068], [2.768, 8.159, 1.332], [5.765, 3.063, 4.318], [1.695, 8.243, 4.148], [7.371, 4.241, 10.407], [0.39, 1.643, 7.329], [10.399, 9.578, 9.083], [1.409, 4.043, 2.86], [3.367, 4.203, 4.667], [0.896, 0.104, 3.508], [2.457, 2.9, 0.58], [8.591, 2.197, 9.766], [10.304, 5.48, 3.33], [0.41, 4.675, 0.605], [8.843, 9.681, 6.94], [7.639, 4.663, 3.518], [3.872, 2.885, 2.598], [7.906, 1.956, 3.647], [6.248, 6.918, 4.238], [10.437, 5.314, 6.062], [6.855, 5.654, 6.373], [6.35, 1.575, 6.31], [1.636, 10.078, 8.812], [5.814, 6.199, 10.588], [6.46, 10.695, 1.474], [2.909, 10.442, 10.824], [2.788, 10.44, 5.069], [3.979, 1.631, 5.4]], "P": [[10.974, 2.333, 9.497], [3.728, 9.041, 3.431], [9.908, 5.682, 8.27], [1.269, 10.72, 6.68], [3.933, 10.454, 8.753], [5.245, 4.304, 9.232], [2.541, 2.781, 7.359], [3.452, 7.181, 6.949], [10.154, 2.974, 5.958], [4.624, 5.906, 5.609], [10.191, 3.442, 2.224], [3.378, 6.514, 11.039], [0.678, 10.174, 11.003], [0.352, 8.428, 1.218]], "Si": [[2.091, 2.116, 4.097], [6.197, 9.134, 3.312], [6.838, 5.52, 1.332], [7.885, 3.51, 5.638], [1.501, 5.808, 9.997], [8.54, 0.664, 1.246], [1.285, 5.829, 4.57], [4.346, 9.876, 1.365], [6.709, 8.136, 9.584], [8.594, 6.391, 4.933], [5.194, 4.891, 2.878], [11.051, 8.947, 6.778], [7.594, 5.881, 8.606], [1.781, 0.663, 1.32], [9.411, 7.664, 0.619], [8.089, 0.133, 5.28], [6.627, 1.363, 8.706], [7.27, 7.913, 7.184], [0.231, 7.399, 8.786], [10.789, 9.291, 3.227], [4.203, 2.5, 10.126], [9.846, 4.291, 10.091], [1.855, 3.443, 9.518], [8.372, 10.918, 8.93], [4.646, 10.745, 6.463], [3.169, 5.021, 1.562], [6.003, 1.845, 2.215], [10.768, 2.074, 3.961]]}}, "structure_relaxed_by_dft": {"cubic_cell_side_angstrom": 11.136, "positions_angstrom": {"Cu": [[1.222, 6.483, 2.403], [3.57, 6.559, 3.513], [5.167, 8.62, 7.691], [4.146, 1.027, 0.798], [10.726, 7.523, 4.73], [8.144, 7.04, 2.665], [6.439, 1.71, 0.049], [9.51, 0.132, 3.352], [4.325, 1.419, 7.998], [8.25, 9.408, 10.728], [6.134, 10.235, 9.664], [9.975, 0.28, 10.583], [4.082, 6.059, 8.796], [4.562, 8.435, 10.488], [1.351, 7.234, 6.515], [7.054, 3.571, 7.879], [2.164, 5.088, 7.623], [9.117, 5.333, 1.009], [10.362, 0.177, 5.718], [9.153, 7.511, 9.422], [5.74, 0.385, 4.325], [1.234, 3.671, 5.706], [7.909, 3.127, 1.491], [6.507, 9.587, 5.7], [4.607, 4.029, 6.919], [6.45, 8.053, 1.045], [8.665, 8.929, 4.469], [11.134, 2.138, 0.628], [8.665, 1.484, 7.269], [8.516, 9.471, 2.018], [3.436, 0.398, 2.992], [2.769, 8.057, 1.384], [5.701, 3.083, 4.335], [1.765, 8.366, 4.144], [7.378, 4.227, 10.447], [0.358, 1.686, 7.325], [10.357, 9.576, 8.93], [1.393, 4.018, 2.905], [3.402, 4.224, 4.653], [0.903, 0.078, 3.486], [2.39, 2.86, 0.489], [8.535, 2.131, 9.86], [10.283, 5.444, 3.392], [0.413, 4.7, 0.625], [8.812, 9.737, 6.888], [7.585, 4.747, 3.674], [3.757, 2.884, 2.541], [7.803, 1.93, 3.632], [6.418, 7.221, 4.52], [10.536, 5.338, 6.073], [6.916, 5.485, 6.28], [6.279, 1.612, 6.416], [1.66, 9.872, 8.707], [5.768, 6.155, 10.517], [6.435, 10.567, 1.205], [2.882, 10.34, 10.762], [2.824, 10.524, 5.052], [3.892, 1.787, 5.578]], "P": [[10.854, 2.367, 9.465], [3.838, 9.035, 3.458], [9.922, 5.683, 8.235], [1.263, 10.75, 6.643], [3.975, 10.301, 8.754], [5.303, 4.195, 9.26], [2.537, 2.758, 7.39], [3.535, 7.12, 6.943], [10.133, 2.969, 5.902], [4.689, 5.959, 5.482], [10.133, 3.443, 2.249], [3.408, 6.461, 10.951], [0.649, 10.126, 10.861], [0.426, 8.434, 1.139]], "Si": [[2.123, 2.05, 4.078], [6.315, 9.269, 3.297], [6.786, 5.534, 1.36], [7.838, 3.338, 5.645], [1.49, 5.825, 9.945], [8.451, 0.671, 1.203], [1.354, 5.818, 4.645], [4.306, 9.813, 1.357], [6.79, 7.953, 9.443], [8.673, 6.475, 4.993], [5.111, 4.784, 2.787], [11.006, 9.001, 6.627], [7.605, 5.851, 8.557], [1.69, 0.607, 1.256], [9.441, 7.651, 0.677], [8.04, 0.188, 5.255], [6.547, 1.34, 8.836], [7.34, 7.823, 6.943], [0.315, 7.419, 8.66], [10.781, 9.284, 3.112], [4.23, 2.424, 10.112], [9.785, 4.337, 10.065], [1.738, 3.459, 9.478], [8.343, 10.881, 8.902], [4.609, 10.715, 6.492], [3.071, 5.093, 1.56], [5.828, 1.664, 2.312], [10.777, 2.06, 3.941]]}}, "run_times": ["melt and quench on the learned potential PET-MAD-S 1.6, 6 runs (100 atoms): 6,979 to 8,510 s each on 4 vCPUs (AMD EPYC).", "tight r²SCAN relaxation in our DFT code, 6 runs (100 atoms): 35 to 61 s each on 16 vCPUs (AMD EPYC, Intel Xeon).", "r²SCAN relaxations in our DFT code at a strain of each sign, 11 runs (100 atoms): 40 to 117 s each on 16 vCPUs (AMD EPYC, Intel Xeon)."]}